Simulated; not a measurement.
{"material": "monolayer TiS₃ on VSe₂", "family": "contacts to monolayer semiconductors", "design": {"channel": "TiS3", "contact": "VSe2", "face": null}, "system": "monolayer TiS₃ on VSe₂", "channel": "TiS₃", "contact": "VSe₂", "contact_structure": "1T", "contact_face": "(0001)", "method": "One unstrained sheet on a slab of the contact, relaxed in r²SCAN+rVV10 by our DFT code, with 0.1 eV of Gaussian smearing, from a structure that the learned potential PET-MAD had chosen and relaxed. The free sheet's HSE06 band edges, with spin–orbit shifts from r²SCAN in VASP, are placed by the electrostatic potential at the sheet's innermost atoms. The values are the cells' weighted mean.", "check_against_measurements": {"summary": "Against published spectra of 18 monolayers on clean conductors (such as those of Bruix et al.), hole barriers were 0.20 eV off (root mean square, and 0.64 at worst), and the change from one channel to another 0.13 eV off, while three monolayer transistors' electron barriers (Xing et al. and Liu et al.) were 0.16 to 0.63 eV under the calculated ones. The change from one contact to another is much less sure: in those spectra it was 0.23 eV off, no better than predicting no change (0.20), and in devices, mostly of thicker flakes that were calculated as one sheet, it was 0.34 eV off against 0.42, a gain that rests on one laboratory's series, with only 5 of 14 large calculated changes measured at half their size or more. One more measured contact gave no result, as its relaxation didn't settle. A later comparison, with one spectrum each of MoSSe, WSSe, PtTe₂, phosphorene, arsenene and PbI₂ (such as that of Sakano et al.), was worse: their hole barriers were 0.38 eV off (0.73 for phosphorene), and a change of channel 0.41 eV, against 0.73 for predicting none. Beyond those, only the dichalcogenides of Mo and W, PtSe₂, InSe and GaSe were compared. The other properties, the metallic compounds and most of the other contacts weren't.", "properties": {"electron barrier": {"bar": "missed, with an error of 0.23 eV in a change of contact in spectra, against 0.20 for predicting no change, though it met the bar in devices and, over all the spectra, for a change of channel", "least_change_taken_as_resolved": "0.45 eV"}, "hole barrier": {"bar": "missed, with an error of 0.23 eV in a change of contact in spectra, against 0.20 for predicting no change, though it met the bar in devices and, over all the spectra, for a change of channel", "least_change_taken_as_resolved": "0.45 eV"}}, "failed": {"a barrier's change between two contacts, against spectra": "an error in a change of 0.23 eV, against a bar of 0.40 and 0.20 for predicting no change, though it beat that against devices"}}, "limits": "This is an ideal, clean and static contact to an undoped sheet, unlike a metal that is evaporated straight onto one. The free sheet's edges are moved rigidly, which leaves out the contact's screening of the gap and the mixing of their states. Barriers read from transistors can be far lower. Only pure Fe, Co and Ni have spin, and no charge density wave is looked for, though a contact's free top layer can relax into one. The sheet can shift one thin slab's work function by up to about 0.3 eV.", "definitions": "The electron barrier is the sheet's conduction edge less the Fermi level, and the hole barrier the Fermi level less its valence edge. The spacing is between the two facing planes of atoms. The work of separation parts the two without letting either relax.", "free_sheet": {"structure": "ZrSe₃ type", "lattice_A": [3.401, 5.006], "ionisation_energy_eV": 5.817, "electron_affinity_eV": 4.702}, "values": {"electron_barrier_eV": 0.504, "hole_barrier_eV": 0.612, "work_function_of_slab_underside_eV": 5.189, "vacuum_level_change_on_adding_sheet_eV": 0.012, "rigid_work_of_separation_J_per_m2": 0.306, "spacing_between_outer_planes_A": 3.379}, "cells": [{"contact_thickness": "2 layers", "contact_strains": [0.0361, -0.0388], "area_A2": 153.23, "weight": 1, "values": {"electron_barrier_eV": 0.504, "hole_barrier_eV": 0.612, "work_function_of_slab_underside_eV": 5.189, "vacuum_level_change_on_adding_sheet_eV": 0.012, "rigid_work_of_separation_J_per_m2": 0.306, "spacing_between_outer_planes_A": 3.379}, "largest_force_eV_per_A": 0.036, "structure_from_learned_potential": {"cell_A": [[10.203, 5.006, 0.0], [-10.203, 10.012, 0.0], [0.0, 0.0, 32.605]], "symbols": ["Ti", "Ti", "S", "S", "S", "S", "S", "S", "Ti", "Ti", "S", "S", "S", "S", "S", "S", "Ti", "Ti", "S", "S", "S", "S", "S", "S", "Ti", "Ti", "S", "S", "S", "S", "S", "S", "Ti", "Ti", "S", "S", "S", "S", "S", "S", "Ti", "Ti", "S", "S", "S", "S", "S", "S", "Ti", "Ti", "S", "S", "S", "S", "S", "S", "Ti", "Ti", "S", "S", "S", "S", "S", "S", "Ti", "Ti", "S", "S", "S", "S", "S", "S", "Se", "Se", "Se", "Se", "Se", "Se", "Se", "Se", "Se", "Se", "Se", "Se", "Se", "Se", "Se", "Se", "V", "V", "V", "V", "V", "V", "V", "V", "V", "V", "V", "V", "V", "V", "V", "V", "Se", "Se", "Se", "Se", "Se", "Se", "Se", "Se", "Se", "Se", "Se", "Se", "Se", "Se", "Se", "Se", "Se", "Se", "Se", "Se", "Se", "Se", "Se", "Se", "Se", "Se", "Se", "Se", "Se", "Se", "Se", "Se", "V", "V", "V", "V", "V", "V", "V", "V", "V", "V", "V", "V", "V", "V", "V", "V", "Se", "Se", "Se", "Se", "Se", "Se", "Se", "Se", "Se", "Se", "Se", "Se", "Se", "Se", "Se", "Se"], "positions_A": [[-6.596, 10.404, 24.09], [-4.895, 12.908, 21.41], [-6.594, 11.888, 19.903], [-4.902, 11.419, 25.595], [-6.594, 13.924, 19.9], [-4.886, 14.388, 25.581], [-6.592, 12.906, 23.172], [-4.892, 10.404, 22.326], [-3.186, 5.396, 24.1], [-1.49, 7.906, 21.437], [-3.209, 6.886, 19.937], [-1.486, 6.406, 25.599], [-3.179, 8.921, 19.942], [-1.494, 9.386, 25.601], [-3.191, 7.9, 23.198], [-1.487, 5.402, 22.328], [-3.195, 10.404, 24.099], [-1.497, 12.906, 21.418], [-3.198, 11.878, 19.915], [-1.499, 11.418, 25.601], [-3.194, 13.915, 19.9], [-1.491, 14.391, 25.582], [-3.195, 12.906, 23.177], [-1.491, 10.404, 22.334], [0.208, 0.392, 24.083], [1.911, 2.898, 21.407], [0.211, 1.884, 19.9], [1.902, 1.406, 25.588], [0.213, 3.92, 19.904], [1.92, 4.374, 25.586], [0.214, 2.896, 23.173], [1.91, 0.392, 22.317], [0.216, 5.396, 24.092], [1.914, 7.908, 21.43], [0.196, 6.893, 19.93], [1.915, 6.406, 25.592], [0.225, 8.928, 19.939], [1.912, 9.383, 25.602], [0.215, 7.901, 23.195], [1.914, 5.402, 22.319], [0.209, 10.403, 24.104], [1.905, 12.906, 21.429], [0.197, 11.877, 19.93], [1.907, 11.415, 25.605], [0.211, 13.912, 19.914], [1.906, 14.392, 25.588], [0.205, 12.905, 23.186], [1.912, 10.405, 22.337], [3.616, 5.397, 24.084], [5.317, 7.909, 21.419], [3.603, 6.899, 19.915], [5.313, 6.408, 25.586], [3.624, 8.934, 19.932], [5.318, 9.381, 25.599], [3.619, 7.902, 23.187], [5.314, 5.401, 22.312], [3.614, 10.402, 24.104], [5.308, 12.908, 21.437], [3.593, 11.884, 19.935], [5.313, 11.413, 25.604], [3.618, 13.919, 19.932], [5.306, 14.393, 25.595], [3.607, 12.905, 23.194], [5.314, 10.407, 22.335], [7.014, 5.397, 24.08], [8.716, 7.907, 21.41], [7.011, 6.897, 19.903], [8.708, 6.41, 25.584], [7.021, 8.933, 19.916], [8.722, 9.38, 25.593], [7.019, 7.902, 23.178], [8.714, 5.399, 22.311], [0.009, 0.121, 16.44], [5.113, 2.622, 16.449], [1.919, 2.932, 16.447], [-1.275, 3.242, 16.446], [7.023, 5.436, 16.437], [3.833, 5.744, 16.435], [0.645, 6.054, 16.435], [-2.542, 6.367, 16.437], [-5.726, 6.684, 16.441], [5.737, 8.558, 16.443], [2.549, 8.872, 16.441], [-0.638, 9.187, 16.441], [-3.822, 9.505, 16.441], [-7.008, 9.821, 16.441], [1.291, 12.005, 16.445], [-1.898, 12.321, 16.448], [0.221, 2.07, 14.882], [5.327, 4.568, 14.879], [2.134, 4.877, 14.877], [-1.058, 5.187, 14.878], [7.233, 7.382, 14.88], [4.043, 7.692, 14.879], [0.852, 8.005, 14.879], [-2.335, 8.322, 14.881], [-5.519, 8.64, 14.881], [-4.246, 5.501, 14.88], [2.771, 10.824, 14.884], [-0.414, 11.142, 14.886], [-3.6, 11.459, 14.885], [3.413, 1.761, 14.884], [-8.703, 8.956, 14.882], [8.517, 4.26, 14.881], [8.725, 6.204, 13.327], [3.625, 3.699, 13.326], [0.433, 4.011, 13.326], [-2.757, 4.323, 13.326], [5.534, 6.516, 13.325], [2.343, 6.828, 13.325], [-0.846, 7.14, 13.327], [-4.032, 7.454, 13.329], [-7.217, 7.768, 13.331], [4.258, 9.643, 13.328], [1.071, 9.958, 13.331], [-2.115, 10.272, 13.332], [-5.302, 10.586, 13.332], [1.712, 0.887, 13.33], [-0.2, 13.087, 13.33], [6.816, 3.387, 13.328], [0.0, 0.0, 10.119], [5.102, 2.503, 10.119], [1.913, 2.816, 10.119], [-1.275, 3.129, 10.119], [7.015, 5.319, 10.119], [3.826, 5.632, 10.119], [0.638, 5.945, 10.119], [-2.551, 6.258, 10.119], [-5.739, 6.57, 10.119], [5.739, 8.448, 10.119], [2.551, 8.76, 10.119], [-0.638, 9.073, 10.119], [-3.826, 9.386, 10.119], [-7.015, 9.699, 10.119], [1.275, 11.889, 10.119], [-1.913, 12.202, 10.119], [0.213, 1.982, 8.562], [5.314, 4.484, 8.562], [2.126, 4.797, 8.562], [-1.063, 5.11, 8.562], [7.227, 7.3, 8.562], [4.039, 7.613, 8.562], [0.85, 7.926, 8.562], [-2.338, 8.239, 8.562], [-5.527, 8.552, 8.562], [-4.251, 5.423, 8.562], [2.763, 10.742, 8.562], [-0.425, 11.055, 8.562], [-3.614, 11.368, 8.562], [3.401, 1.669, 8.562], [-8.715, 8.865, 8.562], [8.503, 4.172, 8.562], [8.715, 6.153, 7.0], [3.614, 3.65, 7.0], [0.425, 3.963, 7.0], [-2.763, 4.276, 7.0], [5.527, 6.466, 7.0], [2.338, 6.779, 7.0], [-0.85, 7.092, 7.0], [-4.039, 7.405, 7.0], [-7.227, 7.718, 7.0], [4.251, 9.595, 7.0], [1.063, 9.908, 7.0], [-2.126, 10.22, 7.0], [-5.314, 10.533, 7.0], [1.7, 0.834, 7.0], [-0.213, 13.036, 7.0], [6.802, 3.337, 7.0]]}, "structure_after_dft": {"cell_A": [[10.203, 5.006, 0.0], [-10.203, 10.012, 0.0], [0.0, 0.0, 32.605]], "symbols": ["Ti", "Ti", "S", "S", "S", "S", "S", "S", "Ti", "Ti", "S", "S", "S", "S", "S", "S", "Ti", "Ti", "S", "S", "S", "S", "S", "S", "Ti", "Ti", "S", "S", "S", "S", "S", "S", "Ti", "Ti", "S", "S", "S", "S", "S", "S", "Ti", "Ti", "S", "S", "S", "S", "S", "S", "Ti", "Ti", "S", "S", "S", "S", "S", "S", "Ti", "Ti", "S", "S", "S", "S", "S", "S", "Ti", "Ti", "S", "S", "S", "S", "S", "S", "Se", "Se", "Se", "Se", "Se", "Se", "Se", "Se", "Se", "Se", "Se", "Se", "Se", "Se", "Se", "Se", "V", "V", "V", "V", "V", "V", "V", "V", "V", "V", "V", "V", "V", "V", "V", "V", "Se", "Se", "Se", "Se", "Se", "Se", "Se", "Se", "Se", "Se", "Se", "Se", "Se", "Se", "Se", "Se", "Se", "Se", "Se", "Se", "Se", "Se", "Se", "Se", "Se", "Se", "Se", "Se", "Se", "Se", "Se", "Se", "V", "V", "V", "V", "V", "V", "V", "V", "V", "V", "V", "V", "V", "V", "V", "V", "Se", "Se", "Se", "Se", "Se", "Se", "Se", "Se", "Se", "Se", "Se", "Se", "Se", "Se", "Se", "Se"], "positions_A": [[-6.597, 10.402, 24.0], [-4.897, 12.904, 21.325], [-6.613, 11.884, 19.822], [-4.902, 11.423, 25.503], [-6.577, 13.92, 19.814], [-4.886, 14.387, 25.494], [-6.594, 12.905, 23.099], [-4.895, 10.401, 22.232], [-3.189, 5.393, 24.014], [-1.491, 7.901, 21.359], [-3.232, 6.874, 19.877], [-1.487, 6.41, 25.511], [-3.153, 8.909, 19.852], [-1.495, 9.387, 25.511], [-3.193, 7.9, 23.127], [-1.49, 5.396, 22.241], [-3.196, 10.403, 24.007], [-1.498, 12.902, 21.334], [-3.217, 11.876, 19.832], [-1.5, 11.422, 25.509], [-3.175, 13.912, 19.814], [-1.49, 14.389, 25.494], [-3.198, 12.905, 23.101], [-1.494, 10.401, 22.24], [0.207, 0.389, 23.994], [1.91, 2.894, 21.326], [0.19, 1.881, 19.822], [1.901, 1.409, 25.497], [0.23, 3.917, 19.828], [1.92, 4.374, 25.501], [0.213, 2.893, 23.103], [1.908, 0.389, 22.224], [0.214, 5.393, 24.006], [1.913, 7.902, 21.35], [0.172, 6.883, 19.863], [1.915, 6.409, 25.502], [0.249, 8.918, 19.851], [1.909, 9.384, 25.515], [0.213, 7.9, 23.124], [1.911, 5.396, 22.229], [0.206, 10.402, 24.013], [1.905, 12.903, 21.348], [0.178, 11.873, 19.852], [1.905, 11.42, 25.514], [0.234, 13.908, 19.827], [1.907, 14.392, 25.498], [0.201, 12.904, 23.111], [1.909, 10.401, 22.245], [3.613, 5.393, 23.996], [5.316, 7.902, 21.343], [3.581, 6.892, 19.838], [5.312, 6.41, 25.495], [3.648, 8.927, 19.853], [5.315, 9.381, 25.514], [3.616, 7.899, 23.116], [5.311, 5.396, 22.22], [3.61, 10.4, 24.016], [5.308, 12.905, 21.358], [3.573, 11.875, 19.869], [5.311, 11.417, 25.516], [3.644, 13.91, 19.844], [5.306, 14.394, 25.504], [3.604, 12.904, 23.122], [5.311, 10.402, 22.247], [7.012, 5.394, 23.992], [8.716, 7.901, 21.335], [6.99, 6.892, 19.828], [8.707, 6.413, 25.493], [7.042, 8.928, 19.845], [8.721, 9.38, 25.509], [7.017, 7.899, 23.11], [8.711, 5.395, 22.22], [0.02, 0.19, 16.481], [5.09, 2.7, 16.429], [1.866, 3.018, 16.484], [-1.292, 3.321, 16.5], [7.073, 5.48, 16.465], [3.846, 5.782, 16.413], [0.607, 6.123, 16.447], [-2.58, 6.464, 16.471], [-5.725, 6.768, 16.473], [5.772, 8.607, 16.494], [2.59, 8.897, 16.456], [-0.647, 9.245, 16.408], [-3.876, 9.607, 16.456], [-7.048, 9.924, 16.478], [1.34, 12.063, 16.482], [-1.861, 12.373, 16.446], [0.1, 2.167, 14.884], [5.46, 4.625, 14.914], [2.037, 4.937, 14.885], [-1.209, 5.291, 14.877], [7.284, 7.444, 14.902], [4.199, 7.702, 14.922], [0.92, 8.034, 14.905], [-2.498, 8.427, 14.879], [-5.669, 8.803, 14.863], [-4.296, 5.571, 14.902], [2.866, 10.828, 14.928], [-0.249, 11.178, 14.932], [-3.577, 11.568, 14.902], [3.232, 1.869, 14.874], [-8.724, 9.047, 14.881], [8.636, 4.299, 14.904], [8.71, 6.274, 13.308], [3.617, 3.78, 13.386], [0.376, 4.107, 13.344], [-2.801, 4.406, 13.32], [5.568, 6.563, 13.321], [2.369, 6.878, 13.361], [-0.88, 7.229, 13.391], [-4.102, 7.55, 13.342], [-7.248, 7.842, 13.33], [4.264, 9.689, 13.328], [1.107, 10.0, 13.345], [-2.1, 10.345, 13.386], [-5.343, 10.704, 13.374], [1.648, 0.986, 13.318], [-0.181, 13.135, 13.321], [6.852, 3.45, 13.332], [0.0, 0.0, 10.22], [5.102, 2.503, 10.22], [1.913, 2.816, 10.22], [-1.275, 3.129, 10.22], [7.015, 5.319, 10.22], [3.826, 5.632, 10.22], [0.638, 5.945, 10.22], [-2.551, 6.258, 10.22], [-5.739, 6.57, 10.22], [5.739, 8.448, 10.22], [2.551, 8.76, 10.22], [-0.638, 9.073, 10.22], [-3.826, 9.386, 10.22], [-7.015, 9.699, 10.22], [1.275, 11.889, 10.22], [-1.913, 12.202, 10.22], [0.213, 1.982, 8.67], [5.314, 4.484, 8.67], [2.126, 4.797, 8.67], [-1.063, 5.11, 8.67], [7.227, 7.3, 8.67], [4.039, 7.613, 8.67], [0.85, 7.926, 8.67], [-2.338, 8.239, 8.67], [-5.527, 8.552, 8.67], [-4.251, 5.423, 8.67], [2.763, 10.742, 8.67], [-0.425, 11.055, 8.67], [-3.614, 11.368, 8.67], [3.401, 1.669, 8.67], [-8.715, 8.865, 8.67], [8.503, 4.172, 8.67], [8.715, 6.153, 7.104], [3.614, 3.65, 7.104], [0.425, 3.963, 7.104], [-2.763, 4.276, 7.104], [5.527, 6.466, 7.104], [2.338, 6.779, 7.104], [-0.85, 7.092, 7.104], [-4.039, 7.405, 7.104], [-7.227, 7.718, 7.104], [4.251, 9.595, 7.104], [1.063, 9.908, 7.104], [-2.126, 10.22, 7.104], [-5.314, 10.533, 7.104], [1.7, 0.834, 7.104], [-0.213, 13.036, 7.104], [6.802, 3.337, 7.104]]}}], "notes_on_the_results": {"notes": ["the contact's top layer has distorted, by up to 0.18 Å, as in a charge density wave that fits this cell or by the sheet's pull, while the slab's bottom was held flat, so the barriers and the step in the vacuum level include any change that this makes in the contact"]}, "run_times": ["starting structure from the learned potential PET-MAD (168 atoms): 61 s on 16 vCPUs (AMD EPYC).", "r²SCAN+rVV10 relaxation in our DFT code (168 atoms): 2,051 s on 60 vCPUs (AMD EPYC).", "r²SCAN+rVV10 single point in our DFT code (168 atoms): 658 s on 60 vCPUs (Intel Xeon).", "r²SCAN+rVV10 single points on the whole and its two parts in our DFT code (168 atoms): 194 s on 60 vCPUs (AMD EPYC)."]}